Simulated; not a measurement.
{"material": "amorphous Al₂Sr₂O₅ on monolayer WS₂", "family": "amorphous insulators on monolayer channels", "design": {"channel": "WS2", "host": "Sr", "guest": "Al", "share": 0.5, "nitrogen": 0}, "what": "one periodic stack of amorphous Al₂Sr₂O₅ and monolayer WS₂, with two interfaces", "formula": "Al28Sr28W12H8O74S24", "method": "A stack is periodic, with one perfect trigonal prismatic sheet of 12 formula units between the two faces of a film of the insulator. The film was melted and quenched alone by the learned potential PET-MAD, with every mass set to 25 u, and four hydrogens on each face, which extra anions balance (two H₂O in an oxide). Restraints kept it within 21 Å, the anions apart, and each hydrogen on an anion near its face. That potential, with D3's dispersion, laid the sheet on the film and set the stack's height. Then r²SCAN+rVV10 relaxed its atoms for up to about eight steps at Γ, and r²SCAN at one other k-point lined up the sheet and the film's middle by the potentials at their atoms. The insulator's edges are medians over 6 cells of the glass alone, which PET-MAD quenched and r²SCAN relaxed. They are from PBE0 with 1/ε∞ of exact exchange, in one snapshot of PET-MAD's zero-point and 300 K vibrations. The sheet is cut from the 2H crystal, as r²SCAN+rVV10 relaxes that. Its edges are the free sheet's in HSE06, each moved as spin–orbit coupling moves r²SCAN's. The code is our DFT code, but for the crystal, the spin–orbit shifts and the glass's ε∞, which are VASP's.", "check_against_measurements": {"summary": "This method failed its check, against 20 barriers for holes by photoemission on MoS₂ and WS₂ of one or more layers. A change of insulator was 1.31 eV off (root mean square), where 0.5 was allowed and predicting no change gives 1.28. The values were 1.0 eV off, and the worst, one each of TiO₂ and ZnO, 2.5 eV. Three changes of channel on silica were 0.95 eV off, against 0.57. Six conduction edges by internal photoemission were from 0.4 eV too low to 1.4 eV too high. These figures are from before hydrogen was tethered to the anions in the melt. The channel's gap, which the barrier for electrons subtracts, is unchecked, as are the density, the permittivity and the bonds.", "properties": {}}, "caveats": ["The barriers rest on the dipoles of the film's faces, which the potential and the assumed amount of hydrogen set, and the standard errors leave that out. The potential feels no long-range field, and nothing keeps a film unpolarised. So a stack's barriers are for the film's middle, between faces whose own can differ by 2 eV. An insulator that is grown on a sheet may meet it quite differently, and its screening of the sheet's gap isn't included.", "A stack has a gap if r²SCAN gives it over 0.3 eV at its one k-point. The others are averaged in, and the mean is unsound if they are the majority.", "By our own rule, a cell is partly crystallised if its cations' strongest Bragg peak is over half a perfect crystal's. Glassy ones have 0.15 to 0.4 of it, and some lie between.", "The hybrid's gaps of these glasses can miss those of real films by about 2 eV either way. Silica's is 9.9 eV against a measured 8.9 (Afanas'ev and Stesmans, 2000).", "The quick quench leaves defects in some films, such as molecules of water, or silicon with under four anions."], "against_photoemission": "This very pair wasn't compared. In the check's Al₂O₃ on monolayer WS₂, the barrier for holes is 0.32 eV above one group's measured value. This design may miss by another amount.", "this_stack": {"electron_barrier_ev": 3.395, "hole_barrier_ev": 0.659, "r2scan_gap_at_one_k_point_ev": 0.826}, "mean_of_all_stacks": {"electron_barrier_ev": 3.237, "hole_barrier_ev": 0.817, "percent_with_a_gap": 100.0}, "partly_crystallised": false, "strongest_bragg_peak_of_the_cations": 0.248, "closest_pair_across_without_hydrogen": {"atoms": "S–O", "angstrom": 2.82}, "hydrogens_on_no_anion": 0, "oxygens_with_two_or_more_hydrogens": 0, "quench_ps": 14.7, "structure_from_learned_potential": {"lattice_angstrom": [[10.97, 0.0, 0.0], [-5.485, 9.5, 0.0], [0.0, 0.0, 27.755]], "sites_fractional": [["W", 0.1624, 0.6621, 0.0574], ["S", 0.8297, 0.3286, 0.0006], ["S", 0.8273, 0.3277, 0.1127], ["W", 0.3291, 0.9945, 0.0584], ["S", 0.9957, 0.6626, 0.0014], ["S", 0.9944, 0.6605, 0.114], ["W", 0.1631, 0.1637, 0.0591], ["S", 0.8304, 0.8282, 0.0019], ["S", 0.8283, 0.8289, 0.1142], ["W", 0.3283, 0.495, 0.0577], ["S", 0.9985, 0.1642, 0.0026], ["S", 0.9929, 0.1615, 0.1141], ["W", 0.4932, 0.8266, 0.0565], ["S", 0.162, 0.4949, 0.0012], ["S", 0.1616, 0.4963, 0.1139], ["W", 0.495, 0.3298, 0.058], ["S", 0.1627, 0.997, 0.0036], ["S", 0.1623, 0.9949, 0.115], ["W", 0.6621, 0.6618, 0.0575], ["S", 0.3274, 0.328, 0.0018], ["S", 0.3296, 0.3305, 0.1149], ["W", 0.8294, 0.9949, 0.0574], ["S", 0.495, 0.6603, 0.0007], ["S", 0.4954, 0.6625, 0.1135], ["W", 0.662, 0.162, 0.0568], ["S", 0.327, 0.8288, 0.0009], ["S", 0.3294, 0.8277, 0.114], ["W", 0.828, 0.4948, 0.0572], ["S", 0.4932, 0.1625, 0.0022], ["S", 0.4975, 0.1629, 0.1139], ["W", 0.9952, 0.8283, 0.0584], ["S", 0.6617, 0.4955, 0.001], ["S", 0.6629, 0.4956, 0.1139], ["W", 0.9958, 0.3294, 0.0577], ["S", 0.6622, 0.9947, 0.0006], ["S", 0.6596, 0.9929, 0.1116], ["O", 0.323, 0.7101, 0.5905], ["Al", 0.6823, 0.4347, 0.7343], ["Sr", 0.9522, 0.6253, 0.4614], ["O", 0.4803, 0.1201, 0.6335], ["Sr", 0.8404, 0.6556, 0.3252], ["Al", 0.2069, 0.9181, 0.4387], ["Al", 0.7204, 0.3884, 0.5417], ["Sr", 0.471, 0.828, 0.8], ["Al", 0.7307, 0.1807, 0.3352], ["Al", 0.9361, 0.9217, 0.8769], ["O", 0.3287, 0.897, 0.7489], ["O", 0.8066, 0.7724, 0.6797], ["Sr", 0.5214, 0.2802, 0.3957], ["O", 0.522, 0.6251, 0.4513], ["O", 0.1029, 0.3288, 0.7955], ["O", 0.3417, 0.7596, 0.3302], ["O", 0.8457, 0.9163, 0.5173], ["O", 0.2588, 0.107, 0.5462], ["Al", 0.6431, 0.6567, 0.407], ["O", 0.8123, 0.7201, 0.4306], ["O", 0.253, 0.1899, 0.7629], ["O", 0.0397, 0.0451, 0.8332], ["O", 0.2041, 0.6162, 0.7696], ["O", 0.8187, 0.0891, 0.3482], ["Al", 0.9532, 0.7258, 0.6786], ["O", 0.6525, 0.793, 0.3708], ["O", 0.5452, 0.3691, 0.6919], ["O", 0.8293, 0.2781, 0.2856], ["O", 0.5301, 0.6414, 0.549], ["Sr", 0.7015, 0.6167, 0.6065], ["O", 0.5657, 0.81, 0.264], ["O", 0.9388, 0.0117, 0.4177], ["O", 0.9214, 0.2558, 0.6791], ["Sr", 0.3148, 0.4567, 0.5834], ["Al", 0.5291, 0.3637, 0.259], ["Al", 0.4379, 0.0954, 0.2846], ["Al", 0.8249, 0.9388, 0.3652], ["O", 0.5983, 0.9277, 0.5652], ["O", 0.3649, 0.8896, 0.873], ["O", 0.0759, 0.8639, 0.7154], ["Sr", 0.9668, 0.4315, 0.7379], ["O", 0.9442, 0.0589, 0.7472], ["Sr", 0.3042, 0.0695, 0.7009], ["O", 0.7453, 0.1301, 0.2053], ["Al", 0.4627, 0.88, 0.2877], ["Sr", 0.8724, 0.8064, 0.7706], ["O", 0.3983, 0.392, 0.2343], ["O", 0.4405, 0.2479, 0.3103], ["O", 0.4011, 0.3722, 0.5027], ["Sr", 0.5691, 0.5557, 0.8628], ["Sr", 0.0269, 0.9658, 0.5813], ["O", 0.4647, 0.3604, 0.5969], ["O", 0.8385, 0.5675, 0.712], ["Al", 0.9705, 0.3235, 0.5333], ["O", 0.0985, 0.4995, 0.8673], ["Sr", 0.4728, 0.5684, 0.3069], ["O", 0.1993, 0.3554, 0.3054], ["O", 0.9651, 0.7382, 0.6137], ["Sr", 0.3961, 0.9694, 0.5473], ["O", 0.0673, 0.6942, 0.2931], ["Al", 0.7423, 0.2753, 0.2322], ["O", 0.0658, 0.3258, 0.4837], ["Sr", 0.1658, 0.1092, 0.3405], ["Sr", 0.4645, 0.8127, 0.424], ["Al", 0.4219, 0.2598, 0.5432], ["O", 0.2347, 0.4352, 0.6691], ["O", 0.9165, 0.9099, 0.3194], ["O", 0.3831, 0.5629, 0.8263], ["Al", 0.5517, 0.3014, 0.635], ["O", 0.098, 0.3279, 0.2164], ["O", 0.601, 0.5152, 0.3706], ["Sr", 0.7105, 0.1384, 0.6221], ["O", 0.1365, 0.107, 0.2482], ["O", 0.8976, 0.4389, 0.5248], ["Al", 0.2214, 0.2921, 0.249], ["O", 0.8553, 0.4499, 0.2125], ["Al", 0.7288, 0.9861, 0.5199], ["O", 0.0512, 0.7453, 0.8005], ["Sr", 0.9679, 0.6158, 0.8716], ["O", 0.3093, 0.8663, 0.471], ["Al", 0.204, 0.5097, 0.8191], ["Sr", 0.3376, 0.6932, 0.6875], ["Sr", 0.9254, 0.2522, 0.8631], ["O", 0.6984, 0.5281, 0.5171], ["O", 0.8251, 0.1594, 0.5413], ["O", 0.7151, 0.3079, 0.7613], ["O", 0.0589, 0.8827, 0.4776], ["O", 0.5661, 0.2321, 0.2378], ["O", 0.7371, 0.2817, 0.384], ["O", 0.5567, 0.0512, 0.3173], ["O", 0.7236, 0.3878, 0.6065], ["O", 0.0619, 0.3672, 0.5888], ["O", 0.7284, 0.9752, 0.6749], ["O", 0.6635, 0.9827, 0.4632], ["O", 0.0398, 0.1252, 0.6451], ["O", 0.8883, 0.0287, 0.9109], ["Al", 0.9037, 0.0829, 0.6903], ["Sr", 0.0657, 0.4765, 0.2756], ["Al", 0.6433, 0.3212, 0.8172], ["Sr", 0.2499, 0.0031, 0.825], ["Al", 0.5468, 0.5463, 0.5017], ["Al", 0.9024, 0.881, 0.4618], ["Sr", 0.5673, 0.1075, 0.8995], ["O", 0.3944, 0.9435, 0.2431], ["O", 0.6841, 0.0275, 0.8456], ["O", 0.5542, 0.7273, 0.737], ["Al", 0.1988, 0.7982, 0.3352], ["O", 0.7939, 0.7634, 0.8576], ["Al", 0.1494, 0.7574, 0.748], ["O", 0.1252, 0.7817, 0.393], ["Al", 0.5008, 0.7567, 0.5843], ["Al", 0.0758, 0.3027, 0.6466], ["O", 0.6707, 0.5292, 0.268], ["Sr", 0.152, 0.8956, 0.2333], ["Al", 0.6614, 0.7962, 0.6866], ["O", 0.7668, 0.3619, 0.8641], ["O", 0.0973, 0.658, 0.6878], ["O", 0.0568, 0.8722, 0.9016], ["Sr", 0.1729, 0.1817, 0.4736], ["Sr", 0.3911, 0.442, 0.7447], ["O", 0.2676, 0.9725, 0.3138], ["Sr", 0.0658, 0.594, 0.6033], ["O", 0.621, 0.4672, 0.7909], ["O", 0.2779, 0.0927, 0.4176], ["O", 0.4836, 0.1973, 0.842], ["Sr", 0.8936, 0.0734, 0.2605], ["Al", 0.091, 0.1622, 0.7831], ["O", 0.5428, 0.7071, 0.639], ["O", 0.5625, 0.2325, 0.5267], ["Sr", 0.8558, 0.1912, 0.4329], ["H", 0.5588, 0.8002, 0.2295], ["H", 0.8118, 0.5047, 0.2226], ["H", 0.0871, 0.3174, 0.1821], ["H", 0.6592, 0.0672, 0.1889], ["H", 0.8204, 0.984, 0.9361], ["H", 0.7245, 0.9738, 0.8584], ["H", 0.309, 0.804, 0.8907], ["H", 0.1055, 0.9153, 0.931]]}, "structure_after_r2scan": {"lattice_angstrom": [[10.97, 0.0, 0.0], [-5.485, 9.5, 0.0], [0.0, 0.0, 27.755]], "sites_fractional": [["W", 0.0779, 0.6449, 0.0608], ["S", 0.7461, 0.3115, 0.0045], ["S", 0.7424, 0.3107, 0.1172], ["W", 0.2452, 0.9782, 0.0607], ["S", 0.9116, 0.6448, 0.004], ["S", 0.9114, 0.6452, 0.1174], ["W", 0.0796, 0.1462, 0.061], ["S", 0.7454, 0.8119, 0.0044], ["S", 0.7456, 0.8116, 0.1176], ["W", 0.2454, 0.4782, 0.0608], ["S", 0.9127, 0.1486, 0.0055], ["S", 0.9133, 0.1449, 0.1178], ["W", 0.4109, 0.8101, 0.0607], ["S", 0.0776, 0.4776, 0.0045], ["S", 0.0797, 0.4802, 0.1177], ["W", 0.4127, 0.3119, 0.0605], ["S", 0.0788, 0.98, 0.0048], ["S", 0.0787, 0.9781, 0.1176], ["W", 0.5784, 0.6448, 0.061], ["S", 0.2453, 0.3118, 0.0039], ["S", 0.2478, 0.3122, 0.1171], ["W", 0.7463, 0.979, 0.0612], ["S", 0.4117, 0.644, 0.0041], ["S", 0.4117, 0.6445, 0.1177], ["W", 0.578, 0.1441, 0.0608], ["S", 0.2445, 0.8108, 0.0041], ["S", 0.2449, 0.8114, 0.1174], ["W", 0.7447, 0.4784, 0.0608], ["S", 0.4116, 0.1443, 0.0038], ["S", 0.4121, 0.1452, 0.1174], ["W", 0.9121, 0.8118, 0.0606], ["S", 0.5789, 0.4791, 0.0039], ["S", 0.5783, 0.4779, 0.1176], ["W", 0.9118, 0.3124, 0.0621], ["S", 0.5789, 0.9766, 0.0045], ["S", 0.5771, 0.9765, 0.1169], ["O", 0.3437, 0.707, 0.5904], ["Al", 0.7063, 0.4345, 0.7329], ["Sr", 0.9697, 0.6287, 0.4611], ["O", 0.5021, 0.1216, 0.6322], ["Sr", 0.8605, 0.6656, 0.3243], ["Al", 0.227, 0.9251, 0.4367], ["Al", 0.7432, 0.3928, 0.5407], ["Sr", 0.4867, 0.8247, 0.8], ["Al", 0.754, 0.1936, 0.3352], ["Al", 0.9694, 0.9279, 0.8781], ["O", 0.3499, 0.9001, 0.7497], ["O", 0.8279, 0.7736, 0.681], ["Sr", 0.5408, 0.2885, 0.3944], ["O", 0.5479, 0.6339, 0.4513], ["O", 0.1282, 0.3292, 0.7941], ["O", 0.3636, 0.7717, 0.3278], ["O", 0.8662, 0.9213, 0.5154], ["O", 0.2807, 0.1122, 0.5446], ["Al", 0.6644, 0.6642, 0.4056], ["O", 0.8354, 0.7274, 0.4275], ["O", 0.2766, 0.1893, 0.761], ["O", 0.0728, 0.0531, 0.8349], ["O", 0.2292, 0.6181, 0.7699], ["O", 0.8387, 0.0984, 0.347], ["Al", 0.975, 0.728, 0.6783], ["O", 0.6729, 0.8006, 0.3693], ["O", 0.5677, 0.3702, 0.6911], ["O", 0.8495, 0.2895, 0.2846], ["O", 0.5546, 0.6445, 0.5494], ["Sr", 0.7217, 0.6174, 0.6075], ["O", 0.5939, 0.8301, 0.2629], ["O", 0.9573, 0.0194, 0.4167], ["O", 0.9456, 0.2564, 0.6802], ["Sr", 0.3323, 0.4571, 0.5801], ["Al", 0.5483, 0.3768, 0.2553], ["Al", 0.4608, 0.1105, 0.2826], ["Al", 0.8449, 0.948, 0.3642], ["O", 0.6202, 0.9292, 0.5659], ["O", 0.3807, 0.8975, 0.8771], ["O", 0.0971, 0.8644, 0.7159], ["Sr", 0.9917, 0.4342, 0.7375], ["O", 0.9647, 0.0581, 0.749], ["Sr", 0.3231, 0.0676, 0.6978], ["O", 0.7489, 0.1299, 0.2037], ["Al", 0.4869, 0.8956, 0.287], ["Sr", 0.8942, 0.8049, 0.7707], ["O", 0.415, 0.3957, 0.2272], ["O", 0.4595, 0.2617, 0.3067], ["O", 0.4254, 0.3786, 0.5013], ["Sr", 0.5969, 0.5633, 0.8592], ["Sr", 0.0478, 0.9675, 0.5797], ["O", 0.4861, 0.3628, 0.5956], ["O", 0.8617, 0.5666, 0.7101], ["Al", 0.9907, 0.3261, 0.5333], ["O", 0.1192, 0.4938, 0.8669], ["Sr", 0.4957, 0.5811, 0.3057], ["O", 0.231, 0.3734, 0.3022], ["O", 0.9868, 0.7414, 0.6137], ["Sr", 0.4225, 0.9756, 0.5447], ["O", 0.089, 0.7055, 0.2908], ["Al", 0.7643, 0.2851, 0.2309], ["O", 0.0882, 0.3301, 0.4842], ["Sr", 0.1865, 0.1202, 0.3393], ["Sr", 0.4806, 0.813, 0.424], ["Al", 0.4443, 0.2643, 0.5415], ["O", 0.258, 0.4342, 0.6682], ["O", 0.9373, 0.9201, 0.318], ["O", 0.4056, 0.5641, 0.8267], ["Al", 0.5725, 0.3027, 0.6337], ["O", 0.1093, 0.3329, 0.2166], ["O", 0.619, 0.523, 0.3685], ["Sr", 0.734, 0.1406, 0.6222], ["O", 0.1531, 0.1164, 0.2464], ["O", 0.9205, 0.4431, 0.5242], ["Al", 0.241, 0.3015, 0.2463], ["O", 0.8855, 0.455, 0.2082], ["Al", 0.7467, 0.9872, 0.5194], ["O", 0.0708, 0.7411, 0.7996], ["Sr", 0.9902, 0.6112, 0.8696], ["O", 0.3325, 0.8767, 0.4682], ["Al", 0.2267, 0.5084, 0.8185], ["Sr", 0.3584, 0.6894, 0.6863], ["Sr", 0.9479, 0.2448, 0.8605], ["O", 0.724, 0.5342, 0.5157], ["O", 0.8429, 0.1625, 0.539], ["O", 0.7393, 0.308, 0.7605], ["O", 0.08, 0.8893, 0.4758], ["O", 0.59, 0.2477, 0.2351], ["O", 0.7609, 0.2943, 0.3841], ["O", 0.5792, 0.0677, 0.3162], ["O", 0.7447, 0.3898, 0.6055], ["O", 0.079, 0.3652, 0.5893], ["O", 0.7502, 0.9772, 0.676], ["O", 0.6765, 0.9842, 0.4636], ["O", 0.061, 0.1235, 0.6459], ["O", 0.9283, 0.0334, 0.9164], ["Al", 0.9257, 0.0828, 0.6914], ["Sr", 0.0889, 0.4863, 0.2773], ["Al", 0.6688, 0.3226, 0.8162], ["Sr", 0.2775, 0.0059, 0.8209], ["Al", 0.5722, 0.5527, 0.5012], ["Al", 0.9234, 0.8873, 0.46], ["Sr", 0.5882, 0.1139, 0.8998], ["O", 0.4225, 0.9605, 0.2409], ["O", 0.7021, 0.0151, 0.8541], ["O", 0.5762, 0.7289, 0.7381], ["Al", 0.2204, 0.8092, 0.3336], ["O", 0.8194, 0.7758, 0.859], ["Al", 0.1717, 0.7581, 0.7473], ["O", 0.1454, 0.7888, 0.3909], ["Al", 0.5227, 0.7576, 0.5849], ["Al", 0.0978, 0.3016, 0.6466], ["O", 0.688, 0.5434, 0.2651], ["Sr", 0.1715, 0.9076, 0.2343], ["Al", 0.6832, 0.7985, 0.6875], ["O", 0.7897, 0.3569, 0.8637], ["O", 0.1221, 0.6607, 0.6876], ["O", 0.0772, 0.8632, 0.9033], ["Sr", 0.1947, 0.1876, 0.4727], ["Sr", 0.413, 0.4412, 0.7426], ["O", 0.2896, 0.984, 0.3116], ["Sr", 0.0858, 0.5953, 0.603], ["O", 0.6504, 0.4708, 0.7902], ["O", 0.2969, 0.0993, 0.4149], ["O", 0.5077, 0.1998, 0.8406], ["Sr", 0.9074, 0.0765, 0.2597], ["Al", 0.1168, 0.1631, 0.7825], ["O", 0.5659, 0.7096, 0.6397], ["O", 0.5854, 0.2383, 0.5248], ["Sr", 0.8694, 0.1951, 0.4354], ["H", 0.586, 0.8211, 0.2284], ["H", 0.848, 0.5161, 0.2164], ["H", 0.0935, 0.3213, 0.1825], ["H", 0.6483, 0.0649, 0.2023], ["H", 0.8316, 0.9811, 0.9267], ["H", 0.7398, 0.9521, 0.8554], ["H", 0.3266, 0.8066, 0.892], ["H", 0.1623, 0.9216, 0.9209]]}, "definitions": "The barrier for holes is the channel's valence edge less the insulator's, and that for electrons is the insulator's conduction edge less the channel's. By our own rule, the glass's valence edge passes over one filled level for every 20 anions, which in oxides usually puts it 0.2 to 0.7 eV under the highest, and with nitrogen can put it further. Its conduction edge passes over up to as many empty levels that are spread over fewer than ten atoms.", "run_times": ["r²SCAN and HSE06 on the channel in our DFT code, 2 runs (3 to 12 atoms): 22 to 28 s each on 16 vCPUs (AMD EPYC, Intel Xeon).", "melt, quench and vibrations of the glass with PET-MAD, 6 runs (108 atoms): 1,453 to 2,055 s each on 4 vCPUs (AMD EPYC).", "r²SCAN relaxation of the glass in our DFT code, 6 runs (108 atoms): 130 to 742 s each on 16 vCPUs (AMD EPYC).", "levels of the glass in our DFT code, once with HSE06 and twice with dielectric-dependent PBE0, 6 runs (108 atoms): 203 to 327 s each on 16 vCPUs (AMD EPYC).", "melt and quench of the film with PET-MAD, 16 runs (138 atoms): 808 to 5,448 s each on 4 vCPUs (AMD EPYC, Intel Xeon).", "relaxation of the sheet on the film with PET-MAD and D3, 16 runs (174 atoms): 375 to 2,332 s each on 4 vCPUs (AMD EPYC).", "r²SCAN+rVV10 relaxation of the stack in our DFT code, 16 runs (174 atoms): 80 to 173 s each on 16 vCPUs (AMD EPYC)."]}